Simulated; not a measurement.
{"subject": "Diffusion of one Ir adatom on Cu(110) under 3% of biaxial compression", "series": ["Adatoms on Cu(110) under 3% of biaxial compression, in which the adatom changes", "Ir adatoms on Cu(110), under strain, in which the biaxial strain changes"], "substrate": "The cell has Cu₈₄ and one adatom, in 9.77 × 10.36 Å at 90°, and is 23.1 Å high. It was cut from the fcc crystal (a = 3.561 Å in r²SCAN+rVV10), with close-packed rows along x, and its lowest 36 atoms are held. The clean slab was relaxed in each semilocal method, also from one random shake, which found nothing lower by over 0.02 eV. No other reconstruction was tried, whatever the real face does.", "method": {"r²SCAN+rVV10": "Plane-wave PAW in the DFT code, with a cutoff of 570 eV (the middle of a smooth one), 3 × 3 k-points centred on Γ, Gaussian smearing of 0.15 eV extrapolated to zero, and a dipole correction. Spin is collinear, with a free moment. Each site and saddle is converged to 0.03 eV/Å on DFT's own forces, and each saddle's DFT curvature along its path is negative or nearly zero, unless a doubt says otherwise. Forces had an SCF tolerance of 1e-6 eV an atom, which is looser than the default. Each energy had the default, and the program's search for lower electronic states.", "PBEsol": "Converged in the same way at its own lattice constant (+0.1%), with a cutoff of 420 eV. Its points began at r²SCAN+rVV10's, and it had no search of its own for other sites or paths.", "RPBE": "Converged in the same way at its own lattice constant (+3.2%), with a cutoff of 420 eV. Its points began at r²SCAN+rVV10's, and it had no search of its own for other sites or paths.", "search": "The learned potential PET-MAD-S v1.6.0, corrected to this case's 26 r²SCAN+rVV10 points, proposed the structures. From 6 unlike places it found 2 sites and traced 4 paths between sites, and 3 exchanges with one surface atom, of which DFT followed the lowest if it came within about 0.6 eV of the hops. Every energy here is DFT's, but which sites a saddle joins, and the stability of each point in other directions, rest on that corrected potential.", "left_out": "The energies have no zero-point or thermal part, and no spin–orbit coupling. The cell is neutral, and the surface has no defects but those named."}, "known_errors": ["No measurement on a strained, capped, alloyed or partly covered metal was compared. Against 87 measured barriers on flat faces, mostly of metals, r²SCAN+rVV10's median error is 26% (0.08 eV), more often too high than too low, which misses our mark of 20%. Between cases that share an adatom or a substrate and differ by over 0.1 eV, it has the right order in 169 of 186 pairs, with a mean error of 47% of the mean difference. The measurements have errors too, and those of different laboratories sometimes differ severalfold. On the 67 that all three have, the median errors are 25% in r²SCAN+rVV10, 26% in PBEsol and 19% in RPBE.", "Against 26 measured adsorption energies of metal atoms, nearly all on metals, r²SCAN+rVV10's median error is 26% (0.53 eV; always guessing the measured median gives 15%), and it binds too strongly in 21. That misses our mark of 10%.", "A harder search from other starts, begun on another potential, was made for 24 random cases of this sort. It changed none of 31 barriers by over 0.03 eV, and 2 more had a value in only one of the searches. Rearranged structures are only met by chance, and it met one over 0.1 eV below the usual search's lowest in 1 of those cases. In one its lowest site was 1.6 eV (20%) higher.", "In 15 random cases on flat metals, two more layers with a finer k-mesh and more vacuum changed barriers by a mean of 0.01 eV (2% of their mean size) and at most 0.03 eV, and adsorption energies by a mean of 0.04 eV (1% or less of their mean size) and at most 0.14 eV. In 1 case the larger cell gave no barrier. In one more the two cells' lowest sites were unlike structures, 2.8 eV apart.", "In 11 random cases on flat metals, a wider cell changed barriers by a mean of 0.01 eV (3% of their mean size) and at most 0.07 eV, and adsorption energies by a mean of 0.04 eV (1% of their mean size) and at most 0.11 eV. In one more the two cells' lowest sites were unlike structures, 1.1 eV apart."], "meanings": "An adsorption energy is from the clean slab and the free atom, and is negative where the atom binds. A barrier for hopping is the highest saddle on the lowest route that was found from the adatom's lowest site to a copy of it, less that site's energy. A structure counts as rearranged, and not as a site, if an atom of the slab has left its place, or if the adatom lies over 2 Å below where it would touch the slab from above (by covalent radii). In an exchange the adatom takes a surface atom's place, and that atom becomes the adatom. Its barrier also counts from the lowest site.", "doubts": ["Some of these results are doubtful; see the notes after them."], "energies_eV": {"barrier for hopping, in the easiest direction": {"r²SCAN+rVV10": 0.354, "PBEsol": 0.304, "RPBE": 0.259}, "barrier for hopping, in any other direction": {"r²SCAN+rVV10": 2.588, "PBEsol": 2.826, "RPBE": 2.344}, "barrier for exchange with a surface atom": {"r²SCAN+rVV10": 0.119, "PBEsol": 0.074, "RPBE": 0.083}, "adsorption energy": {"r²SCAN+rVV10": -5.893, "PBEsol": -6.567, "RPBE": -5.007}, "adsorption energy in the rearranged structure": {"r²SCAN+rVV10": -6.208}}, "agreement_between_methods": ["The barrier for hopping spans 0.095 eV among these 3 methods, or 31% of their mean size.", "The adsorption energy spans 1.560 eV among these 3 methods, or 27% of their mean size.", "Of the easiest hop and exchange, exchange is lower in r²SCAN+rVV10, PBEsol and RPBE.", "They agree on the sign of each energy that more than one of them gives."], "rates_per_second": {"about": "At 25, 100, 250 and 400 °C, for crossing one copy of that saddle from the site that its barrier counts from, by transition-state theory with no tunnelling or recrossing. Every method takes r²SCAN+rVV10's prefactors, which treat the adatom alone, on a held slab, as a quantum harmonic oscillator. The prefactors haven't been checked against measurements, and an error of 0.1 eV in a barrier changes a rate 49-fold at 25 °C and 5.6-fold at 400 °C.", "hopping, in the easiest direction": {"prefactor": "5.1e12, 5.1e12, 5.0e12, 5.0e12 (assumed to be that for hopping in any other direction, so these rates may be tenfold off or more)", "r²SCAN+rVV10": "5.3e6, 8.4e7, 2.0e9, 1.1e10", "PBEsol": "3.7e7, 4.0e8, 5.9e9, 2.7e10", "RPBE": "2.1e8, 1.6e9, 1.6e10, 5.8e10", "fastest_over_slowest": "40, 19, 8.2, 5.1"}, "hopping, in any other direction": {"prefactor": "5.1e12, 5.1e12, 5.0e12, 5.0e12 (from vibrations of 2.9, 3.6 and 4.2 THz at the site, and 2.3 and 3.7 THz across the saddle)", "r²SCAN+rVV10": "9.1e-32, 5.6e-23, 5.9e-13, 2.1e-7", "PBEsol": "8.7e-36, 3.4e-26, 3.0e-15, 3.5e-9", "RPBE": "1.2e-27, 1.1e-19, 1.3e-10, 1.4e-5", "fastest_over_slowest": "1.4e8, 3.2e6, 4.4e4, 4.1e3"}, "exchange with a surface atom": {"prefactor": "5.1e12, 5.1e12, 5.0e12, 5.0e12 (assumed to be that for hopping in any other direction, so these rates may be tenfold off or more)", "note": "The barrier is under 3 kT from 25 °C in PBEsol, and from 100 °C in RPBE, and from 250 °C in r²SCAN+rVV10. The motion is then no longer by separate hops, and the rate is only a scale.", "r²SCAN+rVV10": "5.0e10, 1.2e11, 3.6e11, 6.4e11", "PBEsol": "2.9e11, 5.1e11, 9.7e11, 1.4e12", "RPBE": "2.0e11, 3.8e11, 8.0e11, 1.2e12", "fastest_over_slowest": "5.8, 4.1, 2.7, 2.2"}}, "routes_in_r²SCAN+rVV10": {"barrier for hopping, in the easiest direction": "The route runs along the close-packed rows. On the corrected potential the route has 2 moves, of 1.3 and 1.3 Å, and advances by (-2.4, 0.0) Å.", "barrier for hopping, in any other direction": "The route runs across the close-packed rows. On the corrected potential the route has 1 move, of 3.5 Å, and advances by (0.0, -3.5) Å.", "barrier for exchange with a surface atom": "On the corrected potential the Cu atom that is pushed out ends 3.7 Å from where the adatom was, across the close-packed rows."}, "sites_and_saddles_in_r²SCAN+rVV10": {"lowest site": {"nearest_neighbours_A": "2 Cu at 2.41, 1 Cu at 2.49, 1 Cu at 2.50, 4 Cu at 2.72", "height_over_the_clean_slab's_outermost_atom_A": 0.63, "most_displaced_atom_of_the_slab": "Cu, by 1.03 Å, with its neighbours 2 Cu at 2.40, 2 Cu at 2.49, 1 Ir at 2.50, 1 Cu at 2.75 Å", "adatom's_Bader_charge_e": -0.61, "adatom's_Hirshfeld_moment_muB": 0.0, "change_in_the_work_function_eV": 0.23, "atoms_around_the_adatom_A": "Ir 0.00 0.00 0.00; Cu -1.19 0.00 -2.09; Cu 1.19 0.00 -2.09; Cu 0.00 -2.49 0.04; Cu 0.00 2.50 0.04; Cu -2.21 1.50 -0.52; Cu 2.21 1.50 -0.52; Cu -2.21 -1.50 -0.52; Cu 2.21 -1.50 -0.52; Cu 0.00 1.79 -3.22; Cu 0.00 -1.80 -3.22; Cu -1.23 3.42 -1.80; Cu 1.23 3.42 -1.80; Cu -1.23 -3.43 -1.79; Cu 1.23 -3.43 -1.79; Cu -3.63 0.00 -1.86; Cu 3.64 0.00 -1.86"}, "saddle of the hop in the easiest direction": {"energy_over_the_lowest_site_eV": 0.354, "nearest_neighbours_A": "2 Cu at 2.40, 1 Cu at 2.43, 1 Cu at 2.48, 1 Cu at 2.60, 1 Cu at 2.63", "height_over_the_clean_slab's_outermost_atom_A": 0.99, "most_displaced_atom_of_the_slab": "Cu, by 0.78 Å", "adatom's_Bader_charge_e": -0.59, "adatom's_Hirshfeld_moment_muB": 0.0, "change_in_the_work_function_eV": 0.17, "adatom's_rough_share_of_the_motion_along_the_path": 0.26, "atoms_around_the_adatom_A": "Ir 0.00 0.00 0.00; Cu 0.75 -2.08 -0.94; Cu -0.53 -0.15 -2.34; Cu 0.75 2.23 -0.59; Cu -1.68 1.55 -0.95; Cu -1.68 -1.77 -0.89; Cu 1.82 -0.05 -1.90; Cu 3.13 1.71 -0.90; Cu -2.99 -0.14 -2.19; Cu 3.15 -1.92 -0.95; Cu 0.70 1.57 -3.53; Cu 0.70 -1.90 -3.49; Cu -0.54 3.30 -2.28"}, "saddle of the hop in another direction": {"energy_over_the_lowest_site_eV": 2.588, "place": "a short bridge, on a row", "nearest_neighbours_A": "2 Cu at 2.37", "height_over_the_clean_slab's_outermost_atom_A": 2.05, "most_displaced_atom_of_the_slab": "Cu, by 0.07 Å", "adatom's_Bader_charge_e": -0.32, "adatom's_Hirshfeld_moment_muB": 1.83, "cell's_moment_muB": 1.89, "change_in_the_work_function_eV": 0.11, "adatom's_rough_share_of_the_motion_along_the_path": 0.96, "atoms_around_the_adatom_A": "Ir 0.00 0.00 0.00; Cu 1.26 0.00 -2.00; Cu -1.27 0.00 -2.00; Cu 0.00 1.72 -3.26; Cu 0.00 -1.72 -3.26; Cu 1.22 3.43 -2.03; Cu -1.22 3.43 -2.03; Cu 1.22 -3.43 -2.03; Cu -1.22 -3.43 -2.03; Cu 3.67 0.00 -2.04; Cu -3.67 0.00 -2.04"}, "saddle of the exchange": {"energy_over_the_lowest_site_eV": 0.119, "nearest_neighbours_A": "1 Cu at 2.42, 1 Cu at 2.43, 1 Cu at 2.45, 1 Cu at 2.49, 1 Cu at 2.53, 1 Cu at 2.55", "height_over_the_clean_slab's_outermost_atom_A": 0.54, "most_displaced_atom_of_the_slab": "Cu, by 1.81 Å, with its neighbours 1 Cu at 2.34, 1 Cu at 2.37, 1 Ir at 2.45, 1 Cu at 2.48, 1 Cu at 2.62, 1 Cu at 2.81 Å", "adatom's_Bader_charge_e": -0.58, "adatom's_Hirshfeld_moment_muB": 0.0, "change_in_the_work_function_eV": 0.22, "adatom's_rough_share_of_the_motion_along_the_path": 0.34, "atoms_around_the_adatom_A": "Ir 0.00 0.00 0.00; Cu -1.20 0.87 -1.91; Cu 1.28 0.87 -1.88; Cu 0.59 -2.34 0.39; Cu -2.32 -0.78 -0.46; Cu 0.04 2.50 -0.44; Cu 2.36 -0.85 -0.49; Cu 0.05 -0.91 -3.05; Cu -1.12 -2.56 -1.58; Cu 1.28 -2.64 -1.82; Cu -2.39 2.46 -0.50; Cu 2.48 2.49 -0.50; Cu -2.39 -0.93 -3.05; Cu 0.04 2.61 -3.10; Cu 2.50 -0.90 -3.08; Cu -3.63 0.82 -1.77; Cu 3.70 0.81 -1.76"}, "end of the exchange": {"nearest_neighbours_A": "2 Cu at 2.46, 3 Cu at 2.49, 1 Cu at 2.50, 1 Cu at 2.51, 1 Cu at 2.58", "height_over_the_clean_slab's_outermost_atom_A": 0.06, "most_displaced_atom_of_the_slab": "Cu, by 2.49 Å, with its neighbours 1 Cu at 2.41, 2 Cu at 2.44, 1 Cu at 2.46, 1 Ir at 2.46 Å", "place": "in the place of the atom that it pushed out", "adatom's_Bader_charge_e": -0.6, "adatom's_Hirshfeld_moment_muB": 0.0, "change_in_the_work_function_eV": 0.13, "atoms_around_the_adatom_A": "Ir 0.00 0.00 0.00; Cu -2.46 0.01 -0.02; Cu 1.31 -1.75 1.14; Cu -1.23 -1.76 -1.25; Cu 2.49 0.07 0.02; Cu 1.23 1.75 -1.28; Cu -1.23 1.76 -1.27; Cu 1.23 -1.76 -1.30; Cu 0.00 0.00 -2.58; Cu 0.00 3.46 -0.04; Cu 0.01 -3.50 0.01; Cu -2.44 -0.01 -2.57; Cu 2.45 0.00 -2.57"}, "other site 1": {"energy_over_the_lowest_site_eV": 0.251, "place": "a hollow of the trough", "nearest_neighbours_A": "5 Cu at 2.45", "height_over_the_clean_slab's_outermost_atom_A": 1.19, "most_displaced_atom_of_the_slab": "Cu, by 0.08 Å", "adatom's_Bader_charge_e": -0.55, "adatom's_Hirshfeld_moment_muB": 0.0, "change_in_the_work_function_eV": 0.09, "atoms_around_the_adatom_A": "Ir 0.00 0.00 0.00; Cu 1.23 -1.78 -1.13; Cu 1.23 1.78 -1.13; Cu -1.24 -1.78 -1.13; Cu -1.24 1.78 -1.13; Cu 0.00 0.00 -2.45; Cu 2.44 0.00 -2.34; Cu -2.44 0.00 -2.34"}}, "clean_surface": {"work_function_eV": {"r²SCAN+rVV10": 4.35, "PBEsol": 4.4, "RPBE": 4.12}, "top_layer's_d_band_centre_from_the_Fermi_level_eV": {"r²SCAN+rVV10": {"Cu": -2.53}}}, "free_atom": {"moment_muB": {"r²SCAN+rVV10": 3.0, "PBEsol": 3.0, "RPBE": 3.0}}, "notes_on_the_results": {"doubts": ["The search met a structure in which the atom has gone beneath the surface, or displaced or reacted with its atoms, and which is 0.32 eV lower in r²SCAN+rVV10. So any barriers are those of a metastable adatom. In r²SCAN+rVV10 that structure is the exchange's end.", "At the lowest site one of the slab's atoms has moved by 1.0 Å, so the adatom is partly embedded or the surface has buckled under it."]}, "run_times": ["r²SCAN+rVV10 relaxation of a bulk metal in the DFT code (1 atoms): 8 s on 8 vCPUs (AMD EPYC).", "r²SCAN+rVV10 relaxation of a clean slab (84 atoms): 511 s on 16 vCPUs (AMD EPYC).", "search for sites and paths on the learned potential PET-MAD-S v1.6.0 (85 atoms): 639 s on 8 vCPUs (AMD EPYC).", "r²SCAN+rVV10 single points that steer the search in the DFT code, 6 runs (85 atoms): 143 to 1,545 s each on 16 vCPUs (AMD EPYC, AMD EPYC 9755, Intel Xeon).", "search for sites and paths on the learned potential PET-MAD-S v1.6.0, corrected to the DFT points so far, 7 runs (85 atoms): 253 to 759 s each on 8 vCPUs (AMD EPYC, Intel Xeon).", "r²SCAN+rVV10 points that settle a minimum, and its search for lower states, in the DFT code, 4 runs (85 atoms): 649 to 995 s each on 16 vCPUs (AMD EPYC, Intel Xeon).", "r²SCAN+rVV10 points that settle a saddle, and its search for lower states, in the DFT code, 3 runs (85 atoms): 1,563 to 1,975 s each on 16 vCPUs (AMD EPYC, Intel Xeon 6975P-C).", "r²SCAN+rVV10 single point of a clean slab, with the search for lower states, in the DFT code (84 atoms): 821 s on 16 vCPUs (Intel Xeon).", "r²SCAN+rVV10 states of a free atom in the DFT code (1 atoms): 242 s on 8 vCPUs (AMD EPYC).", "r²SCAN+rVV10 single points for the adatom's vibrations in the DFT code, 2 runs (85 atoms): 387 to 1,298 s each on 16 vCPUs (AMD EPYC).", "PBEsol relaxation of a bulk metal in the DFT code (1 atoms): 7 s on 8 vCPUs (AMD EPYC).", "PBEsol relaxation of a clean slab, 2 runs (84 atoms): 38 to 407 s each on 16 vCPUs (Intel Xeon).", "PBEsol single point of a clean slab, with the search for lower states, in the DFT code (84 atoms): 238 s on 16 vCPUs (AMD EPYC).", "PBEsol states of a free atom in the DFT code (1 atoms): 30 s on 8 vCPUs (AMD EPYC).", "PBEsol points that settle a minimum, and its search for lower states, in the DFT code, 2 runs (85 atoms): 324 to 612 s each on 16 vCPUs (AMD EPYC, Intel Xeon).", "PBEsol points that settle a saddle, and its search for lower states, in the DFT code, 3 runs (85 atoms): 439 to 1,026 s each on 16 vCPUs (AMD EPYC, AMD EPYC 9755, Intel Xeon).", "RPBE relaxation of a bulk metal in the DFT code (1 atoms): 6 s on 8 vCPUs (AMD EPYC).", "RPBE relaxation of a clean slab, 2 runs (84 atoms): 22 to 521 s each on 16 vCPUs (AMD EPYC, Intel Xeon).", "RPBE single point of a clean slab, with the search for lower states, in the DFT code (84 atoms): 299 s on 16 vCPUs (AMD EPYC).", "RPBE states of a free atom in the DFT code (1 atoms): 49 s on 8 vCPUs (AMD EPYC).", "RPBE points that settle a minimum, and its search for lower states, in the DFT code, 2 runs (85 atoms): 592 to 599 s each on 16 vCPUs (Intel Xeon, Intel Xeon 6975P-C).", "RPBE points that settle a saddle, and its search for lower states, in the DFT code, 3 runs (85 atoms): 579 to 1,197 s each on 16 vCPUs (AMD EPYC, Intel Xeon).", "r²SCAN+rVV10 points that settle a saddle, and its search for lower states, in the DFT code (85 atoms): 96 s on one H100.", "PBEsol points that settle a saddle, and its search for lower states, in the DFT code (85 atoms): 41 s on one H100.", "RPBE points that settle a saddle, and its search for lower states, in the DFT code (85 atoms): 61 s on one H100."]}